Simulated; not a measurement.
{"formula": "La2MnGaO6", "space_group": "P2_1/c", "property": "orbital make-up of the electronic states", "method": {"name": "r²SCAN+U (U = 1.7 eV on Mn), with Löwdin's projections of the states", "program": "our DFT code", "known_error": "In our tests on eleven compounds of Cr to Ni, VASP's U, which acts on other orbitals than our DFT code's, gave the d states 1 to 9 points more of the valence edge, in one made the lowest empty state another band's, and moved the d states' centre up by up to 0.4 eV and the anion's p down by up to 0.6 in the five where those were compared, while another choice of orbitals often changes a share by 10 to 60% of itself."}, "notes": ["Our DFT code projects the states on free atoms' orbitals, made orthogonal by Löwdin's method, and our own script averages over energy, so counts and shares are approximate.", "A shell's centre is the mean energy of the middle 80% of its filled states, over all its element's atoms, and its marks are the means around their 10% and 90% points. Its count includes its share of the bonds, so a formally empty shell has one too.", "What a shell has below the lowest energy that is counted, as in the 2s bands of N, O and F, is left out, so its count can be short.", "Energies are from the valence-band top, and states are counted down to −12 eV, or −17 for Ga 4s. A shell may have gaps between its marks, so its centre is a mean and needn't be a level. Weight in a distant band can pull a mark far out, and the centre too.", "The U lowers the filled states of the shell that it acts on and raises the empty ones, so these figures depend on its size.", "The shares of the highest filled and the lowest empty state are means over any states that are degenerate with them. Those within 0.3 eV can differ, since a flatter band nearby can outweigh that state.", "The rest of the states lies in shells that aren't named, such as most elements' outer s, or in no orbital, as between the atoms. Most metals' empty p shells aren't projected on, so their neighbours' counts and shares take in part of that weight.", "The d shell of La is wide enough to take in part of the neighbours' states, so its weight in the filled states can be too high.", "The f shell of La is empty in the free atom, so its count is mixed in from other states, and its weight in the filled states depends much on the projection.", "The remaining notes are on the crystal's structure and ground state.", "In our tests on oxides, the gap in r²SCAN with a U missed measured ones by 0.5 eV on average, and was about as often too wide as too narrow.", "r²SCAN+U can choose the wrong magnetic order, or give one to a crystal that really has none."], "caution": "The crystal's structure or ground state is in some doubt; see the notes after the results.", "structure": {"cell": {"a": 5.471, "b": 5.462, "c": 9.683, "beta": 123.35}, "sites": [["La", "4e", 0.2407, 0.0257, 0.7483], ["Mn", "2a", 0, 0, 0], ["Ga", "2d", 0.5, 0, 0.5], ["O", "4e", 0.1763, 0.2247, 0.4603], ["O", "4e", 0.2319, 0.717, 0.4582], ["O", "4e", 0.3406, 0.0111, 0.2659]], "relaxed_in": "r²SCAN+U (U = 1.7 eV on Mn)", "starting_structure": "a calculated one from the Materials Project"}, "values": {"filled_shells": {"La 5d": {"electrons_per_atom": 1.1, "centre_eV": -3.88, "lower_mark_eV": -5.9, "upper_mark_eV": -2.3}, "La 4f": {"electrons_per_atom": 0.2, "centre_eV": -3.03, "lower_mark_eV": -5.2, "upper_mark_eV": -1.9}, "Mn 3d": {"electrons_per_atom": 4.9, "centre_eV": -4.11, "lower_mark_eV": -6.0, "upper_mark_eV": -1.4}, "Ga 4s": {"electrons_per_atom": 0.5, "centre_eV": -7.3, "lower_mark_eV": -8.1, "upper_mark_eV": -4.2}, "Ga 4p": {"electrons_per_atom": 0.7, "centre_eV": -5.14, "lower_mark_eV": -6.2, "upper_mark_eV": -2.9}, "O 2p": {"electrons_per_atom": 4.9, "centre_eV": -3.46, "lower_mark_eV": -5.9, "upper_mark_eV": -1.9}}, "shares_within_0.3_eV_of_the_valence_band_top_percent": {"O 2p": 54, "Mn 3d": 38, "La 5d": 2, "Ga 4p": 1, "the rest": 5}, "shares_within_0.3_eV_of_the_conduction_band_bottom_percent": {"Mn 3d": 52, "O 2p": 33, "Ga 4s": 3, "La 4f": 1, "Ga 4p": 1, "La 5d": 1, "the rest": 8}, "shares_of_the_highest_filled_state_percent": {"O 2p": 57, "Mn 3d": 36, "La 5d": 2, "the rest": 4}, "shares_of_the_lowest_empty_state_percent": {"Mn 3d": 51, "O 2p": 32, "Ga 4s": 6, "La 4f": 2, "La 5d": 1, "the rest": 8}, "other_spins_edge_below_the_valence_band_top_eV": 1.56, "other_spins_edge_above_the_conduction_band_bottom_eV": 1.78, "top_and_bottom_have_opposite_spins": false}, "ground_state": {"method": "r²SCAN+U", "program": "our DFT code", "energy_above_hull_meV_per_atom": 15, "magnetic_order": "ferromagnetic"}, "notes_on_the_results": {"notes": ["The remaining notes are on the crystal's structure and ground state.", "The gap depends on the magnetic order: on the k-points of the final runs in r²SCAN+U, an order with opposed spins at +1.0 meV per Mn has a gap about 0.4 eV wider than the given order's.", "The electrons with a U may settle in several states, and this is the lowest that a search found in this cell."]}, "run_times": {"this_property": ["Our DFT code, r²SCAN+U single point with density of states (20 atoms, 75 k-points, 700-point k-mesh for the density of states, spin-polarised): 84 s on 16 vCPUs (AMD EPYC)."]}}